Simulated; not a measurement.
{"formula": "SrCoO3", "space_group": "Cmc2_1", "property": "magnetic ground state among collinear orders", "method": {"name": "r²SCAN+U (U = 2.3 eV on Co)", "program": "dft", "known_error": "On oxides and halides with a U in our tests, it told rightly whether a magnet has a net moment or is an antiferromagnet in 158 of 184, missed measured ordered moments by 0.3 μB on average, and gave an order to 10 of 11 that really have none. Its competing phases and elements may have used any of our builds. Put on one zero, their energies agreed within 0.13 meV per atom in nine of ten, but about one magnetic run in fifty ended in another state."}, "notes": ["The moments are spins alone, and a site's is that within a sphere whose radius is about 0.4 of its atom's shortest bond.", "A label such as Co1 counts that element's sites, in the structure's order.", "The polarisation is averaged over about 0.1 eV.", "A real form can lie above another if it is made at high pressure or temperature. DFT can also misrank two forms, as r²SCAN puts rutile above anatase, and hcp Co above bcc.", "With a U, an order of the d orbitals can distort a crystal far more than it really does."], "caution": "Some of these results are doubtful; see the notes after them.", "structure": {"cell": {"a": 7.646, "b": 10.923, "c": 5.463}, "sites": [["Sr", "8b", 0.2455, 0.1255, 0], ["Co", "4a", 0, 0.1246, 0.4972], ["Co", "4a", 0, 0.3752, 0.001], ["O", "4a", 0, 0.0038, 0.7591], ["O", "4a", 0, 0.2518, 0.2488], ["O", "4a", 0, 0.2621, 0.7645], ["O", "4a", 0, 0.496, 0.2242], ["O", "8b", 0.2333, 0.1268, 0.5047]], "relaxed_in": "r²SCAN+U (U = 2.3 eV on Co)", "starting_structure": "a calculated one from the Materials Project"}, "values": {"magnetic_order": "ferromagnetic", "kind_of_order_is_decided_in_this_method": true, "net_moment_μB_per_formula_unit": 3.0, "magnetisation_T": 0.61, "site_moments_μB": {"Co1": 2.34, "Co2": 2.47, "O2": -0.05, "O3": 0.18, "O1": -0.09, "O4": 0.2, "O5": 0.19}, "spin_polarisation_at_fermi_level_percent": 63, "whole_band_gap_of_the_insulating_spin_eV": 0.84, "list_of_orders": [{"order": "parallel spins", "energy_meV_per_magnetic_atom": 0}, {"order": "spins opposed in half of the Co1–Co2 pairs at 3.82 Å, none at 3.85 Å, none of the Co1–Co1 pairs at 3.86 Å and none of the Co2–Co2 pairs at 3.86 Å", "energy_meV_per_magnetic_atom": 9.6}, {"order": "spins opposed in half of the Co1–Co2 pairs at 3.82 Å, none at 3.85 Å, none of the Co1–Co1 pairs at 3.86 Å and all of the Co2–Co2 pairs at 3.86 Å", "energy_meV_per_magnetic_atom": 27}, {"order": "spins opposed in all of the Co1–Co2 pairs at 3.82 Å, all at 3.85 Å, all of the Co1–Co1 pairs at 3.86 Å and all of the Co2–Co2 pairs at 3.86 Å", "energy_meV_per_magnetic_atom": 257}]}, "measured": ["The measured magnetic order is ferromagnetic, at 1.5 K, by neutron diffraction, on a powder, for the crystal whose published structure has space group Pm-3m (Zhu et al., arXiv:1510.07750, 2015).", "The measured net moment is 2.5 μB per formula unit, on a bulk sample, for the crystal whose published structure has space group Pm-3m (quoted by Callori et al., arXiv:1502.05192, 2015).", "A real order can be non-collinear, or repeat over a longer distance than any of the few arrangements that are calculated.", "A measured moment includes the orbital part, which a calculation without spin–orbit coupling leaves out.", "Measured on SrCoO3 (cubic perovskite, Pm-3m): saturation moment per atom 0.5 μB."], "ground_state": {"method": "r²SCAN+U", "program": "dft", "energy_above_hull_meV_per_atom": 56}, "notes_on_the_results": {"notes": ["By their coarse meshes of k-points, the list's energies can be several meV off.", "The crystal's relaxation began in space group Amm2 with 20 atoms in the primitive cell, and didn't keep that symmetry.", "Another structure of this formula, one built by analogy with a form of BaSr₃Co₄O₁₂, in space group Pnma, lies 53 meV per atom below the crystal.", "The pairs that O bridges at over 140° are Co–O–Co at 3.82 to 3.88 Å (176 to 179°).", "This is the lowest state found from 16 collinear starts. The list's distances and energies, per Co, are from rougher runs with fewer k-points, on the structure relaxed from parallel spins. With the two compared states relaxed and with the full k-points, the best other state lies 6.8 meV per Co higher. The best other state turns over less often than the simplest orders do, as with two layers up and two down, or unevenly, as with one spin in four. Against parallel spins, the lowest of the simplest lies at +51 meV per Co with the full k-points. The list leaves out further states, from +61 up.", "The electrons with a U may settle in several states, and this is the lowest that a search found in this cell. The orbitals with a U have less symmetry than the starting structure, and the atoms were free to follow.", "It is a half-metal, with its gap in the minority spin. The polarisation's average reaches an edge of that gap, so the polarisation isn't a half-metal's 100% in the other spin, and the crystal may only be near one.", "The crystal comes out as a metal with its U, which suits insulators: a U favours moments, and an order of charges or orbitals that would open a gap can be missed."]}}